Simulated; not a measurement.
{"formula": "CaScAlSiO6", "space_group": "C2", "property": "Bader charges", "method": {"name": "r²SCAN, with Bader's analysis of the density", "program": "our DFT code", "known_error": "In our tests on over 100 crystals, our DFT code's and VASP's mean charges of an element differed by 0.01 e in the median, and by about 0.3 e at most, in perchlorates, where our DFT code's match a calculation with all the electrons."}, "notes": ["Sites are numbered by element in the order of the structure's list, and are given only where an element's atoms differ by 0.05 e or more.", "A Bader charge is not an oxidation state: in a salt it's usually smaller, and in an alloy it also counts how the atoms share the space.", "Our own script averages the atoms' charges, and gives any maximum of the density on a bond between two like atoms of a non-metal or metalloid to those atoms.", "The remaining notes are on the crystal's structure and ground state.", "The gap in r²SCAN is typically 20 to 30% too narrow, by our tests."], "structure": {"cell": {"a": 9.913, "b": 8.987, "c": 5.466, "beta": 106.07}, "sites": [["Ca", "2a", 0, 0, 0], ["Ca", "2b", 0, 0.3779, 0.5], ["Sc", "2a", 0, 0.5903, 0], ["Sc", "2b", 0, 0.7828, 0.5], ["Al", "4c", 0.2109, 0.094, 0.5172], ["Si", "4c", 0.2071, 0.2777, 0.0146], ["O", "4c", 0.1062, 0.5935, 0.3822], ["O", "4c", 0.121, 0.7755, 0.8963], ["O", "4c", 0.1291, 0.9283, 0.4081], ["O", "4c", 0.1386, 0.4386, 0.9254], ["O", "4c", 0.146, 0.1709, 0.7626], ["O", "4c", 0.1475, 0.2117, 0.2439]], "relaxed_in": "r²SCAN", "starting_structure": "a calculated one from the Alexandria database"}, "values": {"mean_charges_e": {"Ca": 1.63, "Sc": 2.13, "Al": 2.57, "Si": 3.32, "O": -1.61}, "charges_of_unlike_sites_e": {"O1": -1.55, "O2": -1.59, "O3": -1.54, "O4": -1.58, "O5": -1.69, "O6": -1.69}, "mean_basin_volumes_Å3": {"Ca": 11.8, "Sc": 8.3, "Al": 3.5, "Si": 2.8, "O": 15.1}}, "ground_state": {"method": "r²SCAN", "program": "our DFT code", "energy_above_hull_meV_per_atom": 12, "magnetic_order": "none"}, "run_times": {"this_property": ["Our DFT code, r²SCAN single point with Bader charges (20 atoms, 168 k-points): 13 s on 16 vCPUs (AMD EPYC)."]}}